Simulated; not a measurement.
{"formula": "TaVCo", "space_group": "Imma", "property": "altermagnetism and spin splitting", "method": {"name": "r²SCAN", "program": "The DFT code and BoltzTraP2 26.3.1", "known_error": "Its classing of a given order agreed with a second analysis for all 137 antiferromagnets in our tests, and r²SCAN overstated the largest splitting by 40% in the one metal that we set against photoemission (Yang et al., arXiv:2405.12575)."}, "notes": ["The remaining notes are on the crystal's structure and ground state.", "r²SCAN puts the magnetic metals Cr, Fe and Co too low in energy beside many of their compounds, so one that has been made can seem unstable, most of all where that element is among its competing phases.", "r²SCAN can give a metal moments that are too large, or that the real one lacks, and can choose the wrong order."], "caution": "The crystal's structure or ground state is in some doubt; see the notes after the results.", "structure": {"cell": {"a": 4.794, "b": 4.978, "c": 6.864}, "sites": [["Ta", "4e", 0, 0.25, 0.6227], ["V", "4c", 0.25, 0.25, 0.25], ["Co", "4a", 0, 0, 0]], "relaxed_in": "r²SCAN", "starting_structure": "a calculated one from the Alexandria database"}, "values": {"is_altermagnet": true, "largest_spin_moment_within_a_sphere_μB": 0.74, "wave_type": "d", "mean_splitting_in_the_top_1_eV_of_filled_states_eV": 0.065, "mean_splitting_in_the_bottom_1_eV_of_empty_states_eV": 0.086, "largest_splitting_in_those_filled_states_eV": 0.385, "largest_spin_polarisation_of_a_current_percent": null, "is_clearly_below_other_sorts_of_order": false, "best_other_order_less_best_altermagnet_meV_per_magnetic_atom": 1.2}, "ground_state": {"method": "r²SCAN", "program": "dft", "energy_above_hull_meV_per_atom": 27, "magnetic_order": "antiferromagnetic", "kind_of_order_is_decided_in_this_method": false}, "notes_on_the_results": {"notes": ["In the calculated order, spins are opposed in all of the Co–Co pairs at 2.49 Å. The real crystal's pattern can be another.", "It is an altermagnet, of d-wave type. No translation or inversion takes one spin's atoms to the other's, but a twofold rotation does. So the two spins' bands are split, with a sign that changes across two surfaces through Γ. Of the orders that were searched, the best that isn't an altermagnet lies within 4 meV per Co of it, which is too close to rank. An order that alternates from cell to cell is no altermagnet. For each of the 4 distinct ways to double the cell, the one that is most like this order was also run, with no atom moved from this order's own relaxed structure. The lowest of those, which alternates across the (001) planes, lies 4.8 meV per Co higher. The energy that is given for the best other order counts the lowest of the doubled cells too.", "The splittings leave out spin–orbit coupling, and are between each band and the same band of the other spin at its k-point. A mean splitting is over a mesh of 1,009 k-points that is skewed to keep off the planes where symmetry allows no splitting. The largest splitting found in the top 1 eV of the filled states is 0.38 eV, between −1.32 and −0.94 eV from the Fermi level, at a point near k = (0.03, 0.27, 0.22). Bands are paired in order of energy, which understates a splitting where they cross. By BoltzTraP2, at 300 K and with one relaxation time for both spins, a current is polarised by 5% at most, which is less than the k-mesh resolves. Here k is in the reciprocal axes of the conventional cell.", "The remaining notes are on the crystal's structure and ground state.", "Another structure of this formula, one from OQMD in space group Amm2, lies 10 meV per atom below the crystal.", "The magnetic order is undecided, since the lowest states are too close to rank with confidence."]}, "run_times": {"this_property": ["r²SCAN single point with band energies (6 atoms, 1,152 k-points, bands at 504 k-points, spin-polarised): 20 s on 16 vCPUs (AMD EPYC).", "BoltzTraP2, band interpolation and Boltzmann transport for one spin (6 atoms, 6 bands, 744 irreducible k-points): 6 s on 16 vCPUs (AMD EPYC).", "r²SCAN single point, 2 runs (spin-polarised): 56 s (6 atoms, 8×8×8 k-mesh) and 88 s (12 atoms, 256 k-points) on 4 vCPUs (Intel Xeon).", "r²SCAN single point, 5 runs (12 atoms, 256 k-points, spin-polarised): 15 to 26 s each on 16 vCPUs (AMD EPYC), summing to 1.7 min.", "Together these used 44 vCPU-minutes."]}}